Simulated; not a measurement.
{"guest": "Zr", "face": "Al₃Sc(111)", "about": "Zr in place of Sc, from the face inwards. That bears on whether it gathers at the face of a growing film of Al3Sc, or is buried in it. The face was cut from the crystal with a = 4.09 Å, with Al and Sc outermost.", "method": "Plane-wave PAW DFT in VASP 6.6.1, with its usual datasets at 450 eV. rev-vdW-DF2 made the structures, from the proposals of the learned potential PET-MAD. RPBE, BEEF-vdW and r²SCAN+rVV10 are single points on those, with all lengths scaled to each one's own lattice. The face is an ideal one, in a small cell with no other defect, and energies are electronic unless they say otherwise. The slab is Al54Sc18, 12.0 Å thick with its lowest 24 atoms held, in a cell of 0.87 nm² by 25.3 Å. Its k-mesh is 2×2 shifted for structures and 4×4 shifted for energies, which are extrapolated from a Gaussian smearing of 0.2 eV, and have a dipole correction. The slab's runs have no spin, and each state was tested for a magnet from one start in rev-vdW-DF2. Against rev-vdW-DF2's, lengths are +1.1% in RPBE, +0.1% in BEEF-vdW, -0.3% in r²SCAN+rVV10. The guest is counted from solid Zr, and the atom that it replaces from solid Sc, which needn't be in equilibrium with this compound.", "search": "One Sc atom was replaced in each of 3 of its planes. At each site, PET-MAD relaxed 32 starts up to 1.5 Å off the site, and DFT the lowest one or two that stayed within 2.4 Å of it and left the other atoms on theirs. Any structure in which whole planes of the film had slid was set aside, even if lower, since these values are for the unfaulted film. The guest may be lower between the atoms, on top of the face, or where a neighbour has filled the site, none of which is sought here, and nor is any barrier.", "known_errors": ["Our check against measurements, mostly quoted ones, had only lone atoms in pure metals, with no halogen and only two on a lattice site. It added the interstitials' zero-point energies. For the deepest H's energy against the enthalpy of solution in the bulk, in 14 cases (H), rev-vdW-DF2 was off by a mean 0.11 eV (24% of their mean size), and by 21% in the changes between them, which met our mark. The first figure is 42% in RPBE, 52% in BEEF-vdW and 23% in r²SCAN+rVV10. For the face's state against the deepest, beside the enthalpy of segregation, in 15 cases (C, S, Si and H), rev-vdW-DF2 was off by a mean 0.29 eV (23% of their mean size), and by 56% in the changes between them, which missed our mark. The first figure is 25% in RPBE, 25% in BEEF-vdW and 30% in r²SCAN+rVV10. Those on a lattice site were off by 0.70 eV (50%) and 0.75 eV (79%), against measurements that we had marked beforehand as weak.", "In random samples, the differences between a case's states and tops moved by a mean 0.01 eV (1% of their mean size) and at most 0.10 eV, in 174 cases, with two more k-points each way in rev-vdW-DF2. Lone atoms' formation energies then moved by a mean 0.01 eV (1% of their mean size) and at most 0.14 eV, in 171 cases. The Bader charges' grid wasn't tested.", "Our DFT code, a second code with its own datasets, differed on the energies between states and tops by a mean 0.02 eV (1% of their mean size) and at most 0.14 eV, in 122 cases, and in r²SCAN+rVV10 by a mean 0.02 eV (1% of their mean size) and at most 0.15 eV, in 122 cases. It didn't repeat the formation energies.", "On lattice sites, a larger slab moved those differences in rev-vdW-DF2 by a mean 0.11 eV (13% of their mean size) and at most 0.53 eV, in 18 cases, and the formation energies by a mean 0.09 eV (5% of their mean size) and at most 0.59 eV, in 20 cases.", "Between the atoms, a larger slab moved those differences in rev-vdW-DF2 by a mean 0.08 eV (4% of their mean size) and at most 0.37 eV, in 9 cases, and the formation energies by a mean 0.05 eV (4% of their mean size) and at most 0.20 eV, in 9 cases.", "With three times the starts, on the same potential, 1 of 119 states and 1 of 15 tops were new or over 0.05 eV lower."], "sites": [{"site_under_the_outermost_atoms_Å": 0.2, "the_guest_lies": "in the site", "formation_energy_eV": {"rev-vdW-DF2": -0.2, "RPBE": -0.27, "BEEF-vdW": -0.23, "r²SCAN+rVV10": -0.29, "range": "0.09 eV, 36% of their mean size", "signs": "agree"}, "energy_over_that_at_4.9_Å_eV": {"rev-vdW-DF2": -0.03, "RPBE": -0.03, "BEEF-vdW": -0.02, "r²SCAN+rVV10": -0.04, "range": "0.02 eV, of values near zero", "signs": "too near zero to tell"}, "in_rev-vdW-DF2": {"move_off_the_site_Å": 0.1, "height_over_the_clean_face's_outermost_atoms_Å": -0.34, "nearest_neighbours_Å": {"Al": [2.78, 2.79, 2.79, 2.9, 2.9, 2.91, 2.91, 2.91, 2.91]}, "bader_charge_e": 0.76, "largest_move_of_a_film_atom_Å": 0.03, "it_and_its_neighbours_Å": "Zr 0.00 0.00 -0.34; Al 1.71 -0.01 -2.55; Al -0.86 1.47 -2.55; Al -0.86 -1.48 -2.54; Al 2.51 1.42 -0.02; Al -0.02 2.88 -0.02; Al 2.51 -1.42 0.02; Al -2.49 -1.46 -0.01; Al -2.49 1.46 0.02; Al -0.02 -2.89 -0.01"}}, {"site_under_the_outermost_atoms_Å": 2.6, "the_guest_lies": "in the site", "formation_energy_eV": {"rev-vdW-DF2": -0.18, "RPBE": -0.25, "BEEF-vdW": -0.22, "r²SCAN+rVV10": -0.26, "range": "0.08 eV, 35% of their mean size", "signs": "agree"}, "energy_over_that_at_4.9_Å_eV": {"rev-vdW-DF2": -0.02, "RPBE": -0.01, "BEEF-vdW": -0.02, "r²SCAN+rVV10": -0.02, "range": "0.01 eV, of values near zero", "signs": "too near zero to tell"}, "in_rev-vdW-DF2": {"move_off_the_site_Å": 0.05, "height_over_the_clean_face's_outermost_atoms_Å": -2.64, "nearest_neighbours_Å": {"Al": [2.85, 2.85, 2.85, 2.89, 2.9, 2.9, 2.9, 2.9, 2.9, 3.09, 3.09, 3.12]}, "bader_charge_e": 0.73, "largest_move_of_a_film_atom_Å": 0.04, "it_and_its_neighbours_Å": "Zr 0.00 0.00 -2.64; Al -0.84 1.45 -4.95; Al 1.67 0.00 -4.95; Al -0.84 -1.46 -4.94; Al -2.52 1.42 -2.51; Al 2.49 -1.47 -2.51; Al 0.03 2.90 -2.52; Al -2.52 -1.42 -2.51; Al 2.49 1.48 -2.52; Al 0.03 -2.90 -2.51; Al -1.66 0.01 -0.03; Al 0.84 -1.43 -0.03; Al 0.84 1.45 0.00"}}, {"site_under_the_outermost_atoms_Å": 4.9, "the_guest_lies": "in the site", "formation_energy_eV": {"rev-vdW-DF2": -0.17, "RPBE": -0.24, "BEEF-vdW": -0.21, "r²SCAN+rVV10": -0.25, "range": "0.08 eV, 37% of their mean size", "signs": "agree"}, "in_rev-vdW-DF2": {"move_off_the_site_Å": 0.0, "height_over_the_clean_face's_outermost_atoms_Å": -4.92, "nearest_neighbours_Å": {"Al": [2.9, 2.9, 2.9, 2.9, 2.9, 2.9, 2.92, 2.92, 2.92, 2.92, 2.92, 2.92]}, "bader_charge_e": 0.74, "largest_move_of_a_film_atom_Å": 0.01, "it_and_its_neighbours_Å": "Zr 0.00 0.00 -4.92; Al 2.51 1.45 -4.93; Al 0.00 2.90 -4.93; Al 2.51 -1.46 -4.92; Al -2.52 1.44 -4.92; Al -2.52 -1.45 -4.93; Al 0.00 -2.90 -4.93; Al -0.84 1.46 -7.30; Al 1.68 0.00 -7.30; Al -0.84 -1.45 -7.31; Al 0.82 -1.43 -2.51; Al -1.65 0.00 -2.51; Al 0.82 1.43 -2.51"}}], "run_times": ["rev-vdW-DF2 single points on a crystal at several volumes in VASP, 3 runs (2 to 4 atoms): 289 to 442 s each on 16 vCPUs (AMD EPYC, Intel Xeon).", "RPBE single points on a crystal at several volumes in VASP, 3 runs (2 to 4 atoms): 30 to 56 s each on 16 vCPUs (AMD EPYC, Intel Xeon).", "BEEF-vdW single points on a crystal at several volumes in VASP, 3 runs (2 to 4 atoms): 356 to 589 s each on 16 vCPUs (AMD EPYC, Intel Xeon).", "r²SCAN+rVV10 single points on a crystal at several volumes in VASP, 3 runs (2 to 4 atoms): 170 to 272 s each on 16 vCPUs (AMD EPYC).", "a search with the learned potential PET-MAD, 4 runs (72 atoms): 56 to 79 s each on 16 vCPUs (AMD EPYC).", "rev-vdW-DF2 relaxation of a slab in VASP, with the learned potential PET-MAD choosing the steps, 5 runs (72 atoms): 358 to 531 s each on 16 vCPUs (AMD EPYC, Intel Xeon).", "rev-vdW-DF2 single point on a slab in VASP, with Bader's charges by critic2, 4 runs (72 atoms): 544 to 816 s each on 16 vCPUs (AMD EPYC, Intel Xeon).", "RPBE, BEEF-vdW and r²SCAN+rVV10 single points on a slab in VASP, 4 runs (72 atoms): 2,514 to 3,831 s each on 16 vCPUs (AMD EPYC, Intel Xeon).", "rev-vdW-DF2 test for spin in VASP, 4 runs (72 atoms): 769 to 1,286 s each on 16 vCPUs (AMD EPYC)."]}